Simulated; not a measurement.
{"property": "capture of carriers at a defect's level", "host": "α-Al₂O₃", "formula": "Al2O3", "space_group": "R-3c", "defect": "an interstitial Ta", "symbol": "Ta_i", "level": "(+1/0)", "series": ["Capture at the levels of Ta_i in α-Al₂O₃", "Capture at the (+1/0) level of Ta_i in α-Al₂O₃, alone and with a neighbouring defect", "Capture at the (+1/0) level of interstitials in α-Al₂O₃", "Capture at the (+1/0) level of interstitial Ta, in several hosts"], "method": "Every value is calculated by DFT, and not measured, in our plane-wave PAW DFT code. Each is under its method's name: the screened hybrid HSE06; DD-r²SCAN, which is r²SCAN with a share of 1/ε∞ = 0.322 of unscreened exact exchange; the middle-range hybrid HISS; or plain r²SCAN, whose gap is too narrow. The cell has 190 sites, on r²SCAN's lattice, with one mean-value k-point and smooth cutoffs centred on 510 eV (HSE06 and HISS) and 540 eV (DD-r²SCAN and r²SCAN). Each charge's start came from a search of many sites, shapes and spins in r²SCAN and HSE06. HSE06 relaxed those starts. To find two states that a downhill path joins, one charge's structure is then given the other charge and relaxed. Each method relaxed both states at those spins, and followed each along the line through the minima, with closed shells kept unpolarised. Lower electronic states were searched for at both minima's structures, and not at the other points. The points take a looser SCF tolerance than the default, which moved a test's energy by under 0.2 meV. Where the carrier leaves its orbital on the defect, the difference of the two curves is extended as a straight line. Levels have Kumagai and Oba's correction (Phys. Rev. B 89, 195205), and count from that method's own band edges. The ions beyond the cell are added, as a second vibration that a point charge displaces, to the relaxation energies, Huang–Rhys factors, light, barriers and cross-sections. Cross-sections follow Alkauskas, Yan and Van de Walle (Phys. Rev. B 90, 075202), on each method's anharmonic curves. All take HSE06's electron–phonon coupling with the bands within 26 meV of the edge, uncorrected for the cell's charge, and a point charge's Sommerfeld factor at HSE06's harmonic mean mass. That analysis is by our own code. There is no spin–orbit coupling, dispersion term, vibrational entropy or narrowing of the gap by vibrations.", "lab_check": {"result": "This kind missed most of the marks that were set before it was compared with measurements. Only its levels passed. The figures are HSE06's, mostly for Si, Ge and GaN, and no gate oxide or silicon nitride was checked.", "levels": "Passed in HSE06 and DD-r²SCAN, and missed in the other two. 55 of 57 were found, and missed by 0.13 eV on average (10% of the gap), and by up to 0.67. DD-r²SCAN's missed by 0.13, HISS's by 0.18 and r²SCAN's by 0.28. Differences within a host missed by 0.14 eV, which is 90% of their mean size, though those over 0.2 eV had the right sign in 93% of pairs. The only three in oxides (Ga₂O₃ and ZnO) were all about 0.4 eV too shallow (34 to 71% of their depth). HSE06's gaps of GaN and AlN are 8% too narrow, and the other hybrids' 5 to 16% too wide. Oxides' gaps may be further off.", "relaxation_energies": "Missed. 20 were too large by 0.17 eV on average (53% of the measured mean), as an offset and not a factor, and the other hybrids' were larger still. In GaN about 0.07 eV of that comes from how the measured ones are defined. Changes within a host were good to 28%, and those over 0.1 eV had the right sign in 96% of pairs. Ten phonon energies were 37% too low, largely as they leave out the ions beyond the cell.", "light": "Missed. All 16 energies were too low, by 0.45 eV on average (17%; DD-r²SCAN's missed by 12% and HISS's by 11%) and by up to 1.3 in ZnO, though changes over 0.2 eV within a host all had the right sign. Ten widths in GaN were within 11% on average, but their order was unreliable.", "cross_sections": "Missed badly. 30 of 44 got a value. The 16 that release under three times their relaxation energy were off by a median factor of 10, and by up to 10⁵. The other 14 were off by a median factor of about 6,000, and by up to 10¹⁰ or more, nearly all too low, as were all 7 at attractive centres.", "barriers": "Missed. The cross-sections' own had a value for only 11, which missed by 0.02 eV on average, or as much as their size. Of the 16 classical barriers on the curves, 8 were under 0.1 eV, and the rest were 0.12 to 2.3 eV. So a high barrier or a small cross-section here doesn't show that the real capture is slow."}, "known_error": "A random sample, of 69 levels of 25 defects, was repeated in HSE06 in a cell about twice as large, at one k-point. In gaps over 2 eV the levels moved by 0.3% of the gap on average, the relaxation energies by 1.5% of their mean and the barriers by 5% of theirs. In narrower gaps those were 1.3%, 7% and 27%, the last mostly in a few cases. Cross-sections typically moved under twofold, but at worst by over 10⁵ (in Ge). By the later, fuller set of those repeats, about one in nine distances between the minima, and one in seven Huang–Rhys factors, moved by 10% or more. Searching 26 crossings in all coordinates changed their barriers by about 20% of their mean, and lowered 5 by over 0.1 eV. In a small cell, VASP's HSE06 repeated 172 sums of the two relaxation energies to 0.3% of their mean in the wider gaps, and to 0.5% in the narrower. In one more it ended in another electronic state, and was 55% higher. A barrier that rests on an extended curve is rough. Searching 47 defects again, with three times the random moves, found a state that was over 0.1 eV lower at 5 of their 154 stable charges (3%), all in oxides.", "definitions": "Q is the mass-weighted distance along the straight line from the higher charge's minimum (x = 0) to the lower's (x = 1). A charge's relaxation energy is its energy at the other's structure above its own minimum. Its phonon energy is from the cell's curvature along Q about that minimum, and its Huang–Rhys factor counts the phonons in its relaxation. A barrier on the curves is the least classical energy at which the two states meet, with the carrier at its band's edge. Tunnelling or a crossing off the line can make a real activation energy far lower, and a repulsive centre's field adds to it. Marcus's is (released − λ)²/4λ, for the mean relaxation energy λ, where the two are within twofold. A capture is inverted if it releases more than the final charge's relaxation energy. Light's energies are vertical ones, between the level and that band's edge. They're given where they lie in the gap and both charges keep the carrier on the defect, and don't show that it glows. A width is at half height, for a Gaussian. It takes one vibration along the line for all those in the cell, and so is narrower than they would give wherever soft and stiff ones both take part. A cross-section is for direct capture by many phonons alone, into one final structure, and is the coefficient over √(3kT/m), with the density-of-states mass. It leaves out capture through excited or hydrogen-like states, other vibrations, Auger capture and light, so a real one can be far larger. The carrier is taken to be in its band, though many oxides trap holes by themselves. A host's atom between the sites, with an empty site beside it, has sometimes just swung aside by about 1 Å, with its bonds whole. A small v is a vacancy.", "band_gap_eV": {"HSE06": 8.11, "DD-r²SCAN": 10.15, "HISS": 9.45, "r²SCAN": 7.15}, "level_above_valence_band_eV": {"HSE06": 6.98, "DD-r²SCAN": 8.3, "HISS": 7.87, "r²SCAN": 6.17}, "distance_between_the_minima_u½Å": {"HSE06": 4.61, "DD-r²SCAN": 4.82, "HISS": 4.78, "r²SCAN": 4.63}, "longest_move_of_an_atom_Å": {"HSE06": 0.55, "DD-r²SCAN": 0.56, "HISS": 0.55, "r²SCAN": 0.55}, "part_of_each_relaxation_energy_from_ions_beyond_the_cell_eV": 0.39, "states": [{"charge": 1, "net_spin_μB": 2, "structure_in_HSE06": "One Ta lies between the sites, with 6 O at 2.15 Å and 2 Al at 2.30 Å.", "relaxation_energy_eV": {"HSE06": 1.76, "DD-r²SCAN": 1.85, "HISS": 1.88, "r²SCAN": 1.68}, "phonon_energy_meV": {"HSE06": 32, "DD-r²SCAN": 32, "HISS": 33, "r²SCAN": 31}, "Huang_Rhys_factor": {"HSE06": 46.0, "DD-r²SCAN": 49.0, "HISS": 49.0, "r²SCAN": 45.0}}, {"charge": 0, "net_spin_μB": 1, "structure_in_HSE06": "One Ta lies between the sites, with 6 O at 2.16 to 2.22 Å and 3 Al at 2.31 to 2.58 Å. Of the host's other atoms, these have drawn apart: Al–O from 1.86 to 2.53 Å and Al–O from 1.86 to 2.45 Å.", "relaxation_energy_eV": {"HSE06": 1.3, "DD-r²SCAN": 1.34, "HISS": 1.31, "r²SCAN": 1.33}, "phonon_energy_meV": {"HSE06": 33, "DD-r²SCAN": 34, "HISS": 34, "r²SCAN": 33}, "Huang_Rhys_factor": {"HSE06": 31.0, "DD-r²SCAN": 32.0, "HISS": 31.0, "r²SCAN": 32.0}}], "electron_capture": {"reaction": "Ta_i(+1) + e⁻ → Ta_i(0)", "centre": "attractive", "energy_released_eV": {"HSE06": 1.13, "DD-r²SCAN": 1.85, "HISS": 1.58, "r²SCAN": 0.99}, "barrier_rests_on_an_extended_curve_in": "DD-r²SCAN and HISS", "barrier_on_the_curves_eV": {"HSE06": 0.01, "HISS": 0.04, "r²SCAN": 0.06}, "Marcus's_barrier_eV": {"HSE06": 0.03, "DD-r²SCAN": 0.01, "HISS": 0.0, "r²SCAN": 0.04}, "emitted_light_eV": {"DD-r²SCAN": 0.51, "HISS": 0.27}, "absorbed_light_that_frees_the_carrier_eV": {"HSE06": 2.89, "DD-r²SCAN": 3.7, "HISS": 3.45, "r²SCAN": 2.66}, "doubts_on_the_cross_section": "The coupling along the line is very weak, as it is where symmetry forbids it, so other vibrations, or a band just past the edge, may carry the capture. An attractive centre often captures much faster through its hydrogen-like states.", "direct_multiphonon_cross_section_at_300_K_cm²": {"HSE06": 4.2e-15, "DD-r²SCAN": 4.7e-16, "HISS": 2.3e-15, "r²SCAN": 1.5e-15}, "its_range_among_the_hybrids_in_decades": 1.0, "in_HSE06": {"coupling_eV_per_u½Å": 0.0039, "coupling_taken_at": "Ta_i(0)", "Sommerfeld_factor_at_300_K": 10.0, "coefficient_at_300_K_cm³_per_s": 7.8e-08, "cross_section_cm²": {"150 K": 8.5e-15, "450 K": 2.6e-15}, "its_activation_energy_near_300_K_eV": -0.03}}, "hole_capture": {"reaction": "Ta_i(0) + h⁺ → Ta_i(+1)", "centre": "neutral", "energy_released_eV": {"HSE06": 6.98, "DD-r²SCAN": 8.3, "HISS": 7.87, "r²SCAN": 6.17}, "barrier_on_the_curves_eV": {"HSE06": "over 2.5", "DD-r²SCAN": "over 2.5", "HISS": "over 2.5", "r²SCAN": "over 2.5"}, "Marcus's_barrier_eV": {"HSE06": "over 2.5", "DD-r²SCAN": "over 2.5", "HISS": "over 2.5", "r²SCAN": "over 2.5"}, "emitted_light_eV": {"HSE06": 5.23, "DD-r²SCAN": 6.45, "HISS": 5.99, "r²SCAN": 4.49}, "its_width_at_0_K_eV": {"HSE06": 0.61, "DD-r²SCAN": 0.61, "HISS": 0.62, "r²SCAN": 0.61}, "absorbed_light_that_frees_the_carrier_eV": {"DD-r²SCAN": 9.64, "HISS": 9.18}, "doubts_on_the_cross_section": "In HSE06 the capture releases over three times its relaxation energy, where one vibration gives far too little, and other routes usually take over. The coupling is that of one of several orbitals of nearly the same energy, so the carrier's own may differ.", "direct_multiphonon_cross_section_at_300_K_cm²": {"HSE06": "under 1e-24", "DD-r²SCAN": "under 1e-24", "HISS": "under 1e-24", "r²SCAN": "under 1e-24"}, "in_HSE06": {"coupling_eV_per_u½Å": 0.013, "coupling_taken_at": "Ta_i(+1)", "Sommerfeld_factor_at_300_K": 1.0}}, "agreement_between_methods": {"the_level_lies": {"in the gap's upper half": "HSE06, DD-r²SCAN, HISS and r²SCAN"}, "the_lower_barrier_on_the_curves_is": {"the electron's": "HSE06, DD-r²SCAN, HISS and r²SCAN"}, "the_electron's_capture_is": {"not inverted": "HSE06 and r²SCAN", "inverted": "DD-r²SCAN and HISS"}, "the_hole's_capture_is": {"inverted": "HSE06, DD-r²SCAN, HISS and r²SCAN"}, "range_of_λ_among_the_hybrids_as_percent_of_its_mean": 4}, "atoms_in_HSE06": {"orbital_that_takes_the_carrier": "By Löwdin's projections at x = 0.4 and one k-point, which can make like atoms differ, it has 75% on Ta1 (mostly d), and 1% on the half of the atoms that is furthest from the defect.", "bonds_and_near_distances_that_change_most_Å_from_+1_to_0": ["O6–Al3 1.956 → 2.517", "Al2–O6 2.230 → 1.870", "Al2–O2 2.230 → 2.527", "Al1–O1 2.231 → 2.445", "Al1–O5 2.231 → 2.042", "Al1–O4 2.231 → 2.048"], "columns": "atom | place at x = 0, in Å from the defect's middle | move to x = 1, in Å | moments at x = 0 and 1, in μB | Bader charges likewise", "nearest_atoms": ["Ta1 | 0.00 0.00 0.00 | -0.11 -0.06 -0.03 | 1.30 0.66 | 0.75 0.18", "O1 | -1.02 1.56 1.07 | -0.04 0.06 -0.09 | 0.06 0.04 | -1.68 -1.68", "O2 | 1.01 -1.56 -1.07 | 0.04 -0.06 0.10 | 0.06 0.04 | -1.68 -1.67", "O3 | 0.84 1.66 -1.07 | -0.13 -0.02 -0.07 | 0.06 0.02 | -1.68 -1.70", "O4 | 1.86 0.10 1.07 | -0.11 -0.12 0.09 | 0.06 0.02 | -1.68 -1.69", "O5 | -0.84 -1.66 1.07 | 0.21 -0.12 0.17 | 0.06 0.02 | -1.68 -1.72", "O6 | -1.86 -0.10 -1.07 | 0.09 0.36 -0.40 | 0.06 0.02 | -1.68 -1.67", "Al1 | 0.00 0.00 2.30 | 0.04 -0.15 -0.03 | 0.04 0.02 | 2.48 2.49", "Al2 | 0.00 0.00 -2.30 | -0.11 0.17 -0.03 | 0.04 0.02 | 2.49 2.50", "Al3 | -2.50 -1.40 0.24 | 0.17 0.07 0.16 | 0.03 0.01 | 2.59 2.46"]}, "curves_in_HSE06": {"columns": "x | Q in u½Å | the cell's energy in eV above its own minimum, of Ta_i(+1) | of Ta_i(0). Brackets mark a point that the curve leaves out, as one charge's electrons are changing their state there or before it, and a dash one that wasn't obtained.", "points": ["-0.76 | -3.50 | 2.646 | –", "-0.60 | -2.74 | 1.440 | –", "-0.42 | -1.94 | 0.635 | –", "-0.27 | -1.24 | 0.231 | (1.254)", "0.00 | 0.00 | 0.000 | 0.905", "0.20 | 0.92 | 0.085 | 0.752", "0.40 | 1.84 | 0.283 | 0.566", "0.60 | 2.76 | 0.543 | 0.323", "0.80 | 3.69 | 0.881 | 0.098", "1.00 | 4.61 | 1.361 | 0.000", "1.25 | 5.76 | 2.267 | 0.203", "1.42 | 6.55 | 3.145 | 0.622", "1.61 | 7.44 | 4.421 | 1.418", "1.81 | 8.34 | 6.060 | 2.615"]}, "host_crystal": {"primitive_cell_Å": ["-4.7596 0.0000 0.0000", "2.3798 -4.1219 0.0000", "-2.3798 1.3740 4.3321"], "supercell_matrix": [[-2, -3, -1], [0, 2, -1], [3, 0, -1]], "nearest_image_Å": 12.7, "means_over_directions_in_r²SCAN": {"optical_permittivity": 3.1, "static_permittivity": 10.1, "mean_longitudinal_optical_phonon_meV": 108}, "masses_of_one_band_and_valley_in_HSE06": {"electron": {"density_of_states": 0.38, "harmonic_mean": 0.38}, "hole": {"density_of_states": 2.1, "harmonic_mean": 0.9}}}, "run_times": ["HSE06 relaxation and search for lower electronic states in our DFT code, 3 runs (191 atoms): 25 to 30 s each on one H100.", "HSE06 in our DFT code: both charges' relaxations, the points of both curves, and the searches for lower electronic states (191 atoms): 236 s on one H100.", "HSE06 relaxation of the perfect supercell, and band edges in the primitive cell, in our DFT code (190 atoms): 22 s on one H200.", "HSE06 electron–phonon couplings with the band edges in our DFT code (191 atoms): 139 s on one H100.", "DD-r²SCAN in our DFT code: both charges' relaxations, the points of both curves, and the searches for lower electronic states (191 atoms): 341 s on one H100.", "DD-r²SCAN relaxation of the perfect supercell, and band edges in the primitive cell, in our DFT code (190 atoms): 14 s on one H200.", "HISS in our DFT code: both charges' relaxations, the points of both curves, and the searches for lower electronic states (191 atoms): 286 s on one H100.", "HISS relaxation of the perfect supercell, and band edges in the primitive cell, in our DFT code (190 atoms): 28 s on one H200.", "r²SCAN in our DFT code: both charges' relaxations, the points of both curves, and the searches for lower electronic states (191 atoms): 1,023 s on 32 vCPUs (AMD EPYC 9755).", "r²SCAN relaxation of the perfect supercell, and band edges in the primitive cell, in our DFT code (190 atoms): 12 s on 32 vCPUs (AMD EPYC)."]}